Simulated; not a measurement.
{"material": "amorphous SiO₂/largely crystalline HfO₂ with an oxide layer of 50% Po and 50% Ta", "family": "dipole layers between amorphous silica and largely crystalline hafnia", "design": {"dopant": "Po", "codopant": "Ta", "share": 50}, "added_cations_1e14_per_cm2": {"Po": 3.63, "Ta": 3.63}, "method": "Learned potentials made this structure. NEP89 quenched the two films, and PET-MAD relaxed them, and then, with every mass set to 25 u, melted the middle of the stack at 5000 K, held it at 3200 K for 4.5 ps, cooled it to 1400 K in 9 ps and then to 100 K, and relaxed it. r²SCAN at 500 eV (PAW, Γ point, dipole correction) then relaxed it for up to 12 steps, towards 0.12 eV/Å. Atoms tagged 0 stayed where the potentials put them, and those tagged 2 moved as one body. The undoped stacks' and crystalline oxides' values were calculated beforehand in the DFT code, with the same PAW files. A threshold shift is the vacuum step of a blank, which is the same stack with a layer of HfO₂, less this stack's.", "check_against_measurements": "This method missed its check: for six elements, differences between mean shifts were 0.32 V off, where 0.25 was allowed and predicting no change gives 0.44. That supports a large change's direction, and not its size. The other quantities are unchecked. No measured shift was compared for Po.", "limits": "There is no silicon channel, gate metal or fixed charge, and the layer was put at the interface by hand. The potentials have no explicit long-range electrostatics. PET-MAD's energies favour large dipoles more than r²SCAN's do, so it probably exaggerates differences between layers. The slab's free faces can set its gap. The melt's height is fixed by an assumed volume for each oxide, which the added thickness mostly repeats.", "note": "This is one small glass. Its step scatters from glass to glass by 0.6 to 1.2 V, depending on the layer, so only the mean of many is a prediction. A state's shares are as the DFT code divides it among the atoms, and another division would give other shares.", "zero_of_the_shifts": "The blank only adds HfO₂ to HfO₂, which should shift nothing, yet its vacuum step lies 0.26 ± 0.05 V from that of the stack with no layer, for an unknown cause. So the zero of these shifts is unsure by about that much, and those from the blank were mostly more negative than the measured ones.", "threshold_shift_of_all_cells_V": {"mean": -0.796, "standard_error": 0.076, "cells": 125, "mean_from_the_stack_with_no_layer": -0.512}, "r2SCAN": {"vacuum_step_hafnia_less_silica_eV": -0.267, "slab_gap_eV": 2.735, "highest_filled_state_shares": {"O": 0.94, "Si": 0.0, "Hf": 0.05, "Po": 0.0, "Ta": 0.0}, "lowest_empty_state_shares": {"O": 0.48, "Si": 0.04, "Hf": 0.0, "Po": 0.48, "Ta": 0.0}, "threshold_shift_V": -1.151, "largest_force_left_eV_per_angstrom": 0.111, "dopants": {"Po": {"effective_coordination_number": 3.44, "oxygen_bond_angstrom": 2.056, "share_of_its_oxygens_on_Si": 0.85, "share_of_its_oxygens_on_Hf": 0.0}, "Ta": {"effective_coordination_number": 4.96, "oxygen_bond_angstrom": 1.943, "share_of_its_oxygens_on_Si": 0.38, "share_of_its_oxygens_on_Hf": 0.57}}, "Si_O_Si_bridges": 36, "oxygens_on_one_Si": 24, "O_O_bonds": 0}, "structure_from_the_learned_potentials": {"cell_angstrom": [10.5, 10.5, 30.0], "elements": "O O O O O O Si O O O O O Si Si O O Si O O Si O O Si Si O O O Si O Si Si O O O O O Si O O O Si O O Si Si Si O Si Si Si Si Si O O Si Si O O O O O Si O O Si O O O O O O O Hf O Hf Hf O Hf Hf Hf O Hf O O O O O O O Hf Hf O Hf Hf O O O O Hf O O O Hf O O O O Hf O O O O O Hf O O O Hf Hf Hf O Hf O O O Hf Hf O O O O O O O O O O Hf Hf O O O Hf O O O O Po O Po O O O O O O Ta O O O Po Ta Ta O O O Ta O O Po", "tags": "11011101000011110100001111110101011001101010001011111001111110011000000121112121222212212121211121221121211211122111211112222122112212222121112211111111111111111111111111", "positions_angstrom": [[2.614, 5.425, 11.053], [7.201, 7.249, 11.378], [5.738, 10.232, 6.434], [4.874, 8.26, 15.935], [4.874, 2.558, 9.755], [2.899, 10.384, 13.151], [6.43, 6.566, 7.662], [8.974, 4.897, 17.22], [1.25, 0.537, 7.547], [0.655, 1.933, 5.426], [3.642, 8.702, 6.872], [6.142, 5.999, 9.184], [2.294, 4.557, 12.407], [6.285, 6.048, 10.779], [10.049, 1.336, 9.26], [9.736, 9.529, 13.741], [0.728, 7.141, 8.063], [2.267, 1.928, 9.548], [9.621, 7.134, 5.516], [8.644, 1.46, 8.401], [10.139, 5.967, 7.82], [3.02, 0.403, 5.754], [3.516, 5.416, 15.276], [10.008, 9.564, 15.363], [7.076, 8.215, 13.793], [2.875, 3.014, 12.36], [0.377, 9.514, 11.037], [5.476, 1.251, 14.567], [0.461, 9.756, 5.321], [6.598, 5.455, 15.391], [0.999, 1.764, 8.583], [0.655, 4.384, 12.516], [2.16, 6.698, 7.41], [0.85, 7.31, 9.658], [3.948, 0.309, 10.791], [4.944, 6.432, 6.947], [1.363, 0.512, 5.93], [7.756, 2.493, 9.33], [5.175, 1.055, 12.951], [7.773, 0.113, 8.175], [3.482, 6.804, 10.68], [8.379, 9.39, 6.004], [6.46, 4.386, 16.589], [7.14, 9.61, 7.061], [4.124, 10.233, 6.811], [3.674, 7.267, 7.582], [8.275, 2.618, 12.787], [10.28, 2.947, 6.411], [0.994, 8.032, 11.106], [6.743, 8.587, 12.274], [7.536, 4.399, 17.779], [3.797, 1.346, 9.582], [8.962, 2.647, 15.441], [0.056, 8.493, 7.467], [9.87, 8.713, 6.014], [4.28, 10.346, 12.275], [0.274, 0.47, 15.671], [7.56, 9.828, 11.655], [6.262, 10.469, 15.074], [6.857, 4.589, 11.26], [0.271, 7.203, 12.287], [9.252, 5.818, 6.464], [8.962, 2.128, 6.949], [4.847, 6.373, 11.416], [7.884, 3.056, 14.304], [9.746, 4.379, 5.82], [3.961, 7.389, 9.178], [6.796, 8.162, 7.725], [7.65, 5.815, 6.869], [4.055, 0.388, 8.305], [0.745, 3.134, 7.727], [2.612, 8.008, 11.354], [5.226, 6.677, 23.149], [8.403, 4.276, 20.645], [3.111, 1.047, 17.128], [8.484, 9.488, 18.385], [5.225, 2.793, 24.622], [5.707, 9.572, 19.329], [3.476, 4.089, 24.252], [10.188, 2.03, 16.927], [1.726, 2.794, 24.624], [6.977, 9.34, 24.25], [10.476, 0.31, 22.864], [6.976, 2.839, 22.668], [4.559, 0.646, 18.418], [5.228, 8.045, 24.62], [5.226, 10.485, 24.674], [5.092, 5.659, 14.85], [3.474, 2.838, 22.667], [3.807, 4.612, 20.666], [3.476, 9.339, 24.25], [9.801, 0.508, 18.197], [6.974, 4.089, 24.252], [10.262, 3.536, 20.68], [4.106, 9.66, 20.557], [0.137, 3.062, 18.726], [3.476, 0.311, 22.86], [4.098, 1.519, 15.361], [8.724, 6.675, 23.15], [10.479, 8.09, 22.664], [10.16, 5.806, 14.872], [9.52, 7.591, 18.336], [10.476, 9.337, 24.251], [1.626, 1.57, 21.096], [3.477, 5.562, 22.863], [9.428, 9.416, 20.227], [5.324, 1.582, 21.011], [1.725, 6.675, 23.148], [1.891, 7.937, 18.525], [2.803, 5.137, 13.825], [5.827, 4.229, 20.535], [8.726, 8.044, 24.621], [8.725, 10.486, 24.679], [3.477, 1.133, 20.23], [6.662, 9.116, 17.571], [3.484, 2.995, 19.305], [10.477, 2.837, 22.67], [7.129, 2.488, 20.366], [0.35, 0.38, 20.038], [3.12, 7.904, 20.213], [8.583, 9.506, 16.187], [5.227, 1.426, 23.149], [3.477, 8.088, 22.665], [1.726, 5.235, 24.675], [5.225, 5.235, 24.677], [2.09, 4.165, 18.217], [1.726, 1.425, 23.152], [8.727, 2.794, 24.625], [1.667, 6.763, 21.076], [1.592, 4.301, 20.456], [8.722, 5.235, 24.678], [6.974, 5.561, 22.862], [1.411, 9.253, 20.616], [6.979, 8.09, 22.664], [1.725, 8.044, 24.619], [6.978, 0.313, 22.862], [1.727, 10.485, 24.677], [10.485, 7.732, 20.342], [10.475, 4.089, 24.254], [7.378, 6.799, 15.906], [4.99, 6.529, 21.029], [8.803, 6.714, 21.036], [8.728, 1.427, 23.153], [10.474, 5.562, 22.864], [2.788, 6.79, 15.779], [0.556, 1.504, 12.557], [7.614, 4.716, 14.29], [9.529, 0.189, 12.072], [7.555, 2.944, 18.454], [9.641, 5.657, 12.97], [2.701, 9.782, 16.412], [0.923, 5.683, 17.473], [4.386, 8.115, 18.509], [1.647, 2.491, 16.789], [3.282, 4.405, 16.497], [5.141, 8.984, 12.226], [6.965, 6.119, 20.459], [3.326, 5.652, 19.121], [0.172, 8.177, 15.902], [6.394, 2.545, 14.642], [6.606, 2.572, 11.015], [6.616, 8.681, 15.659], [9.999, 6.482, 16.733], [7.257, 0.329, 19.462], [6.839, 7.956, 19.9], [9.119, 1.721, 20.891], [3.134, 8.107, 17.058], [1.986, 0.633, 18.797], [7.067, 5.668, 18.688], [2.083, 1.679, 13.79]]}, "structure_after_r2SCAN": {"cell_angstrom": [10.5, 10.5, 30.0], "elements": "O O O O O O Si O O O O O Si Si O O Si O O Si O O Si Si O O O Si O Si Si O O O O O Si O O O Si O O Si Si Si O Si Si Si Si Si O O Si Si O O O O O Si O O Si O O O O O O O Hf O Hf Hf O Hf Hf Hf O Hf O O O O O O O Hf Hf O Hf Hf O O O O Hf O O O Hf O O O O Hf O O O O O Hf O O O Hf Hf Hf O Hf O O O Hf Hf O O O O O O O O O O Hf Hf O O O Hf O O O O Po O Po O O O O O O Ta O O O Po Ta Ta O O O Ta O O Po", "tags": "11011101000011110100001111110101011001101010001011111001111110011000000121112121222212212121211121221121211211122111211112222122112212222121112211111111111111111111111111", "positions_angstrom": [[2.762, 5.421, 10.963], [7.324, 7.356, 11.238], [5.738, 10.232, 6.434], [5.193, 8.49, 15.685], [4.944, 2.476, 9.8], [3.13, 10.416, 13.24], [6.43, 6.566, 7.662], [9.344, 5.112, 16.979], [1.25, 0.537, 7.547], [0.655, 1.933, 5.426], [3.642, 8.702, 6.872], [6.142, 5.999, 9.184], [2.521, 4.579, 12.353], [6.366, 6.132, 10.77], [10.055, 1.328, 9.256], [10.023, 9.723, 13.549], [0.728, 7.141, 8.063], [2.288, 1.957, 9.509], [9.621, 7.134, 5.516], [8.644, 1.46, 8.401], [10.139, 5.967, 7.82], [3.02, 0.403, 5.754], [3.835, 5.603, 15.097], [10.341, 9.772, 15.154], [7.413, 8.47, 13.581], [3.126, 3.064, 12.354], [0.552, 9.636, 10.846], [5.711, 1.426, 14.349], [0.461, 9.756, 5.321], [6.9, 5.632, 15.18], [0.999, 1.764, 8.583], [0.885, 4.442, 12.514], [2.16, 6.698, 7.41], [0.9, 7.321, 9.642], [3.856, 0.275, 10.784], [4.944, 6.432, 6.947], [1.363, 0.512, 5.93], [7.793, 2.491, 9.341], [5.364, 1.123, 12.751], [7.773, 0.113, 8.175], [3.57, 6.831, 10.683], [8.379, 9.39, 6.004], [6.815, 4.553, 16.372], [7.14, 9.61, 7.061], [4.124, 10.233, 6.811], [3.674, 7.267, 7.582], [8.534, 2.713, 12.587], [10.28, 2.947, 6.411], [1.102, 8.142, 11.027], [6.957, 8.762, 12.076], [7.908, 4.627, 17.55], [3.806, 1.339, 9.592], [9.199, 2.804, 15.235], [0.056, 8.493, 7.467], [9.87, 8.713, 6.014], [4.401, 10.377, 12.222], [0.579, 0.71, 15.41], [7.722, 10.005, 11.396], [6.563, 10.714, 14.908], [6.918, 4.67, 11.236], [0.302, 7.408, 12.214], [9.252, 5.818, 6.464], [8.962, 2.128, 6.949], [4.949, 6.485, 11.435], [8.136, 3.198, 14.092], [9.746, 4.379, 5.82], [3.961, 7.389, 9.178], [6.796, 8.162, 7.725], [7.65, 5.815, 6.869], [4.055, 0.388, 8.305], [0.745, 3.134, 7.727], [2.697, 8.03, 11.348], [5.611, 6.952, 22.906], [8.778, 4.561, 20.399], [3.467, 1.317, 16.961], [8.834, 9.71, 18.167], [5.611, 3.068, 24.38], [6.071, 9.822, 19.102], [3.861, 4.364, 24.01], [10.478, 2.292, 16.757], [2.111, 3.068, 24.382], [7.362, 9.615, 24.007], [10.861, 0.585, 22.621], [7.361, 3.114, 22.425], [4.935, 0.91, 18.208], [5.614, 8.32, 24.378], [5.611, 10.76, 24.432], [5.401, 5.826, 14.634], [3.859, 3.113, 22.425], [4.207, 4.88, 20.441], [3.861, 9.614, 24.007], [10.168, 0.734, 17.954], [7.359, 4.364, 24.01], [10.634, 3.816, 20.468], [4.48, 9.918, 20.33], [0.492, 3.285, 18.524], [3.861, 0.586, 22.618], [4.341, 1.752, 15.121], [9.109, 6.95, 22.908], [10.865, 8.364, 22.421], [10.427, 6.046, 14.678], [9.872, 7.812, 18.111], [10.862, 9.612, 24.009], [1.99, 1.849, 20.86], [3.862, 5.837, 22.621], [9.801, 9.677, 19.982], [5.707, 1.831, 20.771], [2.111, 6.95, 22.905], [2.22, 8.182, 18.293], [3.08, 5.28, 13.686], [6.219, 4.474, 20.277], [9.112, 8.319, 24.379], [9.111, 10.761, 24.437], [3.848, 1.386, 20.037], [7.002, 9.329, 17.349], [3.856, 3.237, 19.094], [10.862, 3.112, 22.428], [7.503, 2.728, 20.138], [0.7, 0.656, 19.816], [3.468, 8.191, 19.979], [8.928, 9.708, 15.978], [5.612, 1.701, 22.907], [3.862, 8.363, 22.423], [2.111, 5.51, 24.433], [5.611, 5.51, 24.434], [2.447, 4.395, 18.036], [2.111, 1.7, 22.909], [9.112, 3.069, 24.382], [2.041, 7.034, 20.836], [1.945, 4.584, 20.205], [9.108, 5.51, 24.436], [7.36, 5.836, 22.62], [1.786, 9.533, 20.381], [7.365, 8.365, 22.422], [2.111, 8.318, 24.376], [7.364, 0.588, 22.62], [2.112, 10.759, 24.435], [10.858, 8.003, 20.136], [10.86, 4.364, 24.012], [7.653, 6.991, 15.663], [5.391, 6.772, 20.78], [9.19, 6.976, 20.794], [9.113, 1.701, 22.911], [10.859, 5.836, 22.622], [3.136, 7.0, 15.573], [0.893, 1.529, 12.316], [7.902, 4.869, 14.069], [9.766, 0.343, 11.9], [7.977, 3.174, 18.225], [9.884, 5.747, 12.831], [3.041, 10.062, 16.229], [1.291, 5.899, 17.264], [4.712, 8.389, 18.271], [1.935, 2.708, 16.543], [3.637, 4.601, 16.327], [5.335, 9.075, 12.109], [7.358, 6.354, 20.212], [3.704, 5.89, 18.892], [0.564, 8.418, 15.693], [6.597, 2.753, 14.306], [6.675, 2.647, 11.032], [6.94, 8.888, 15.456], [10.378, 6.722, 16.543], [7.623, 0.579, 19.201], [7.239, 8.207, 19.646], [9.486, 1.986, 20.66], [3.456, 8.358, 16.828], [2.349, 0.901, 18.592], [7.429, 5.906, 18.434], [2.25, 1.711, 13.728]]}, "run_times": ["melt and quench of 2 cells with the learned potential PET-MAD, 64 runs (170 atoms): 2,126 to 9,686 s each on 4 vCPUs (AMD EPYC, Intel Xeon).", "r²SCAN relaxation, 126 runs (170 atoms): 477 to 2,727 s each on 16 vCPUs (AMD EPYC, Intel Xeon).", "HSE06 single point, 4 runs (170 atoms): 732 to 1,342 s each on 16 vCPUs (AMD EPYC, Intel Xeon)."]}